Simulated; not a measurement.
{"formula": "C11H9Cl2N3O4", "space_group": "P-1", "property": "refractive index and optical absorption", "method": {"name": "r²SCAN+rVV10 by independent particles, moved to HSE06's gap, without excitons, local fields, phonons or spin–orbit coupling", "program": "dft", "known_error": "In our tests on three crystals of molecules or rare-gas atoms the refractive index was 6 to 9% too high, partly because their relaxed cells are denser than the measured ones."}, "notes": ["Local fields, which are strong in a molecule or a molecular ion, would lower the index most along its bonds, and can halve the birefringence, though they hardly changed a carbonate's.", "The onsets rest on HSE06's gap, which is too narrow in such crystals, and leave out excitons, which lower a real edge and so take back much of that error, or reverse it. In our two tests, that gap lay 0.3 and 0.4 eV above the measured edge of absorption.", "Coordinates of k are in the reciprocal axes of the conventional cell."], "caution": "The crystal's structure or ground state is in some doubt; see the notes after the results.", "values": {"refractive_index_at_long_wavelengths": 1.84, "electronic_permittivity": 3.4, "refractive_index_at_589_nm": 2.1, "refractive_index_at_589_nm_by_polarisation": {"at 44° from b": 1.71, "at 16° from c": 1.9, "at 33° from a": 2.59}, "birefringence_at_long_wavelengths": 0.564, "birefringence_at_589_nm": 0.881, "abbe_number": null, "onset_of_direct_absorption_at_1_per_μm_eV": 2.17, "onset_above_band_gap_eV": 0.11, "onset_of_direct_absorption_at_10_per_μm_eV": 2.23, "direct_absorption_at_589_nm_per_μm": 0.13, "efficiency_of_an_ideal_solar_cell_0.5_μm_thick_by_direct_absorption_percent": 16.9}, "structure": {"cell": {"a": 7.967, "b": 9.045, "c": 9.48, "alpha": 112.8, "beta": 96.4, "gamma": 97}, "sites": [["C", "2i", 0.0295, 0.2664, 0.4524], ["C", "2i", 0.0974, 0.8802, 0.6061], ["C", "2i", 0.175, 0.443, 0.9381], ["C", "2i", 0.1905, 0.4232, 0.0943], ["C", "2i", 0.2133, 0.9667, 0.0616], ["C", "2i", 0.2774, 0.9864, 0.3009], ["C", "2i", 0.294, 0.5658, 0.9286], ["C", "2i", 0.319, 0.5362, 0.2214], ["C", "2i", 0.3917, 0.1003, 0.2834], ["C", "2i", 0.426, 0.6664, 0.0515], ["C", "2i", 0.4339, 0.6486, 0.203], ["H", "2i", 0.0219, 0.6329, 0.4684], ["H", "2i", 0.0632, 0.2937, 0.3553], ["H", "2i", 0.0688, 0.8077, 0.1369], ["H", "2i", 0.1438, 0.2517, 0.5168], ["H", "2i", 0.1521, 0.9258, 0.9426], ["H", "2i", 0.2648, 0.9578, 0.3997], ["H", "2i", 0.374, 0.1756, 0.7161], ["H", "2i", 0.4091, 0.1538, 0.0814], ["H", "2i", 0.4966, 0.19, 0.3646], ["O", "2i", 0.057, 0.349, 0.8328], ["O", "2i", 0.0912, 0.3131, 0.1018], ["O", "2i", 0.4451, 0.2506, 0.683], ["O", "2i", 0.4608, 0.2258, 0.95], ["N", "2i", 0.1675, 0.9054, 0.1614], ["N", "2i", 0.1995, 0.9977, 0.6543], ["N", "2i", 0.349, 0.0853, 0.1338], ["Cl", "2i", 0.2791, 0.5991, 0.76], ["Cl", "2i", 0.3296, 0.524, 0.3988]], "relaxed_in": "r²SCAN+rVV10", "starting_structure": "a measured one from the Crystallography Open Database"}, "ground_state": {"method": "r²SCAN+rVV10", "program": "dft", "energy_above_hull_meV_per_atom": 314, "magnetic_order": "none"}, "notes_on_the_results": {"notes": ["Every transition is moved up by 0.75 eV, which makes the least direct gap 2.06 eV, as in HSE06. That is also its band gap.", "The transition across r²SCAN+rVV10's least direct gap, at the zone-boundary point k = (0.5, −0.5, 0.5), is forbidden or nearly so: its Kane energy 2|p|²/m is under 0.01 eV. The first transition at that point whose mean Kane energy is 1 eV or more lies 1.18 eV higher.", "Some polarisation reaches 1 per μm at 2.16 eV, and each has done so by 3.48 eV. But they don't all reach it at once until 5.09 eV.", "Up to 9 eV, the mean ε₂, smoothed by 0.1 eV, has 5 peaks, of which the lowest in energy and the most prominent are 1.2 at 2.3 eV, 2.0 at 3.3 eV, 1.9 at 3.9 eV and 3.6 at 6.0 eV.", "Light of 589 nm lies above the direct gap, so the index there is the real part of a complex one, which we haven't tested and which can change fast with the wavelength. The mean index doesn't rise from 656 nm to 486, where it is 1.97 and 1.89, so it has no Abbe number.", "Sunlight (AM1.5G) offers 13.4 mA/cm² above the band gap of 2.06 eV, of which a film 500 nm thick on a mirror, with no reflection at its front, absorbs 10.5. With only the radiative loss of a perfect absorber with that gap, a film's efficiency would be 16.9%.", "The remaining notes are on the crystal's structure and ground state.", "Its volume ends 8% smaller than in the measured structure from which it began. The calculation leaves out thermal and zero-point expansion.", "In our tests on crystals of molecules, so narrow a gap in r²SCAN+rVV10 was typically 25 to 40% narrower than HSE06's, which may itself be too narrow."]}, "run_times": {"this_property": ["HSE06 single point with band energies (58 atoms, 18 k-points, bands at 6 k-points): 28 s on 32 vCPUs (AMD EPYC).", "r²SCAN+rVV10 single point with independent-particle optics (58 atoms, 36 k-points, 251 bands, k·p interpolation between the k-points): 99 s on 16 vCPUs (Intel Xeon).", "r²SCAN+rVV10 single point with independent-particle optics (58 atoms, 36 k-points, 1 k-point for the optics, 70 empty bands): 63 s on 16 vCPUs (Intel Xeon).", "Together these used 58 vCPU-minutes."]}}